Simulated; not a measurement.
{"formula": "Rb3PrPm2Te6", "space_group": "C2/m", "property": "band gap", "method": {"name": "HSE06, without phonons or spin–orbit coupling, but for the values that name the coupling", "program": "our DFT code", "known_error": "In our tests on six semiconductors with 4f electrons in the core, HSE06's gap was narrower than the measured one, mostly an edge of absorption, by 0.35 eV on average and by up to 0.6."}, "notes": ["HSE06's band edges were sought on its k-mesh, at points where the ground state's bands lie at or near their edges, and where its own levels pointed to a narrower gap. So a place that symmetry doesn't fix is usually taken from those bands, and is only rough.", "Real 4f levels can lie within the gap, and absorb light below it.", "Coordinates of k are in the reciprocal axes of the conventional cell.", "The remaining notes are on the crystal's structure and ground state.", "Pr and Pm are calculated as trivalent, with their 4f electrons held in the core, so those moments and levels are left out. Their PAW files are pslibrary's, regenerated with an added f projector that was set by agreement with VASP.", "The ground state's values with spin–orbit coupling are our DFT code's without it, plus the changes that VASP finds in r²SCAN, since our DFT code can't add it with our PAW files that hold 4f electrons in the core."], "caution": "The crystal's structure or ground state is in some doubt; see the notes after the results.", "structure": {"cell": {"a": 7.968, "b": 13.801, "c": 8.857, "beta": 107.45}, "sites": [["Rb", "2a", 0, 0, 0], ["Rb", "4g", 0, 0.3344, 0], ["Pr", "2d", 0, 0.5, 0.5], ["Pm", "4h", 0, 0.1668, 0.5], ["Te", "4i", 0.2324, 0, 0.7075], ["Te", "8j", 0.2377, 0.3317, 0.708]], "relaxed_in": "r²SCAN+rVV10", "starting_structure": "a calculated one from the Alexandria database"}, "values": {"band_gap_eV": 1.91, "gap_type": "indirect", "valence_top_at": "Γ", "conduction_bottom_at": "zone-boundary point k = (0, 1, 0)", "least_direct_gap_eV": 2.47, "least_direct_gap_at": "near k = (0, 0.85, 0)", "band_gap_with_spin_orbit_eV": 1.62, "least_direct_gap_with_spin_orbit_eV": 2.35}, "ground_state": {"method": "r²SCAN+rVV10", "program": "our DFT code", "energy_above_hull_meV_per_atom": 0, "band_gap_eV": 1.54, "band_gap_with_spin_orbit_eV": 1.25, "magnetic_order_without_4f_moments": "none"}, "notes_on_the_results": {"notes": ["The gap with spin–orbit coupling is HSE06's, less the 0.29 eV that the coupling takes from the gap in VASP's r²SCAN on this structure. That is only an estimate, and may be too wide, since VASP's band edges weren't searched for. The least direct gap with it is estimated in the same way. The coupling can't be added in our DFT code, since our PAW files with 4f electrons in the core are only scalar-relativistic.", "The remaining notes are on the crystal's structure and ground state.", "The ground state's band edges weren't searched for again with spin–orbit coupling, so its gap with that may be too wide."]}, "run_times": {"this_property": ["Our DFT code, HSE06 single point with band energies (12 atoms, 3×3×3 k-mesh, bands at 8 k-points): 4.7 min on 16 vCPUs (Intel Xeon)."]}}